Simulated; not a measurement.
{"series": "Core levels after adsorption of H2O2 on the close-packed faces of bare metals", "what_changes": "the metal", "about": "These values are gathered from the members' own records, and the series may have further members that aren't given here. A pair of members is compared in the methods that have both. The methods disagree on it if two put it in opposite orders, each by more than any stated margin, and it's otherwise too close to tell if one is within that margin. Signs are counted likewise. A percentage is null where the mean size is within the margin. Agreement between methods doesn't show that they're right.", "quantities": [{"quantity": "O 1s binding energy from the Fermi level, in eV", "methods_and_checks": ["Plane-wave PAW DFT in VASP 6.6.1, as the difference of total energies with and without a core hole, corrected on a surface for the hole's periodic images. Each functional takes the same structure, which r²SCAN+rVV10 in our DFT code relaxed, mostly from a learned potential's proposal. Each element's binding energies are tied to one measured line, so the functionals' agreement on their size shows little, and it's their changes between members that test them. The runs have a frozen core, and on our test molecules r²SCAN's 2p shifts of Al, Si, P and S were on average 6 to 7% larger than all-electron PySCF's, by up to 0.6 eV, and some metals' were off by as large a share or more. A small shift whose initial- and final-state parts nearly cancel can be off by a larger one. A member with unlike atoms of an element gives the sort that its note names. Unless the quantity names an element, that atom can be of another element from one member to the next, as the one that binds comes first. Outside metals each face has its own zero, its vacuum level, so a change of binding energy between faces includes that of their potentials, and spectra wouldn't show it as it stands. Members can differ in their site and coverage, and their own records have the known errors."], "members": [{"member": "bare Co(0001)", "note": "1s of O in H2O2, bonded to H and O, and to Co of the surface", "r²SCAN": 532.7, "RPBE": 532.79, "PBEsol": 532.9}, {"member": "bare Cu(111)", "note": "1s of O in H2O2, bonded to H and O, and to Cu of the surface", "r²SCAN": 533.07, "RPBE": 532.96, "PBEsol": 533.01}, {"member": "bare Rh(111)", "note": "1s of O in H2O2, bonded to H and O, and to Rh of the surface", "r²SCAN": 533.1, "RPBE": 532.99, "PBEsol": 533.04}, {"member": "bare W(110)", "note": "1s of O in H2O2, bonded to H and O, and to W of the surface; its sort is unchecked against measurements", "r²SCAN": 533.11, "RPBE": 533.02, "PBEsol": 533.12}, {"member": "bare Ir(111)", "note": "1s of O in H2O2, bonded to H and O, and to Ir of the surface", "r²SCAN": 533.16, "RPBE": 533.07, "PBEsol": 533.13}], "agreement": {"margin": 0.1, "all methods": {"on_each_member's_sign": {"agree": 5, "disagree": 0}, "on_each_pair's_order": {"agree": 4, "disagree": 0, "too_close_to_tell": 6}}, "RPBE against r²SCAN": {"on_each_member's_sign": {"agree": 5, "disagree": 0}, "on_each_pair's_order": {"agree": 4, "disagree": 0, "too_close_to_tell": 6}, "mean_difference": -0.062, "mean_absolute_difference_as_percent_of_the_mean_size": 0.0, "mean_absolute_difference_in_changes_between_members_as_percent_of_their_mean_size": 43.8}, "PBEsol against r²SCAN": {"on_each_member's_sign": {"agree": 5, "disagree": 0}, "on_each_pair's_order": {"agree": 4, "disagree": 0, "too_close_to_tell": 6}, "mean_difference": 0.012, "mean_absolute_difference_as_percent_of_the_mean_size": 0.0, "mean_absolute_difference_in_changes_between_members_as_percent_of_their_mean_size": 61.5}}}, {"quantity": "shift from free H2O2's O bonded to H and O, in eV", "methods_and_checks": ["Plane-wave PAW DFT in VASP 6.6.1, as the difference of total energies with and without a core hole, corrected on a surface for the hole's periodic images. Each functional takes the same structure, which r²SCAN+rVV10 in our DFT code relaxed, mostly from a learned potential's proposal. Each element's binding energies are tied to one measured line, so the functionals' agreement on their size shows little, and it's their changes between members that test them. The runs have a frozen core, and on our test molecules r²SCAN's 2p shifts of Al, Si, P and S were on average 6 to 7% larger than all-electron PySCF's, by up to 0.6 eV, and some metals' were off by as large a share or more. A small shift whose initial- and final-state parts nearly cancel can be off by a larger one. A member with unlike atoms of an element gives the sort that its note names. Unless the quantity names an element, that atom can be of another element from one member to the next, as the one that binds comes first. Outside metals each face has its own zero, its vacuum level, so a change of binding energy between faces includes that of their potentials, and spectra wouldn't show it as it stands. Members can differ in their site and coverage, and their own records have the known errors."], "members": [{"member": "bare Co(0001)", "note": "1s of O in H2O2, bonded to H and O, and to Co of the surface; counted from free H2O2's O bonded to H and O", "r²SCAN": -3.16, "RPBE": -3.28, "PBEsol": -2.97}, {"member": "bare Cu(111)", "note": "1s of O in H2O2, bonded to H and O, and to Cu of the surface; counted from free H2O2's O bonded to H and O", "r²SCAN": -2.95, "RPBE": -3.28, "PBEsol": -3.04}, {"member": "bare Rh(111)", "note": "1s of O in H2O2, bonded to H and O, and to Rh of the surface; counted from free H2O2's O bonded to H and O", "r²SCAN": -2.64, "RPBE": -2.89, "PBEsol": -2.64}, {"member": "bare W(110)", "note": "1s of O in H2O2, bonded to H and O, and to W of the surface; counted from free H2O2's O bonded to H and O; its sort is unchecked against measurements", "r²SCAN": -2.85, "RPBE": -3.14, "PBEsol": -2.93}, {"member": "bare Ir(111)", "note": "1s of O in H2O2, bonded to H and O, and to Ir of the surface; counted from free H2O2's O bonded to H and O", "r²SCAN": -2.16, "RPBE": -2.43, "PBEsol": -2.19}], "agreement": {"margin": 0.1, "all methods": {"on_each_member's_sign": {"agree": 5, "disagree": 0}, "on_each_pair's_order": {"agree": 7, "disagree": 0, "too_close_to_tell": 3}}, "RPBE against r²SCAN": {"on_each_member's_sign": {"agree": 5, "disagree": 0}, "on_each_pair's_order": {"agree": 8, "disagree": 0, "too_close_to_tell": 2}, "mean_difference": -0.252, "mean_absolute_difference_as_percent_of_the_mean_size": 9.2, "mean_absolute_difference_in_changes_between_members_as_percent_of_their_mean_size": 19.9}, "PBEsol against r²SCAN": {"on_each_member's_sign": {"agree": 5, "disagree": 0}, "on_each_pair's_order": {"agree": 7, "disagree": 0, "too_close_to_tell": 3}, "mean_difference": -0.002, "mean_absolute_difference_as_percent_of_the_mean_size": 2.8, "mean_absolute_difference_in_changes_between_members_as_percent_of_their_mean_size": 27.7}}}, {"quantity": "shift from the substrate's own line, of a surface atom that the species has changed, in eV", "methods_and_checks": ["Plane-wave PAW DFT in VASP 6.6.1, as the difference of total energies with and without a core hole, corrected on a surface for the hole's periodic images. Each functional takes the same structure, which r²SCAN+rVV10 in our DFT code relaxed, mostly from a learned potential's proposal. Each element's binding energies are tied to one measured line, so the functionals' agreement on their size shows little, and it's their changes between members that test them. The runs have a frozen core, and on our test molecules r²SCAN's 2p shifts of Al, Si, P and S were on average 6 to 7% larger than all-electron PySCF's, by up to 0.6 eV, and some metals' were off by as large a share or more. A small shift whose initial- and final-state parts nearly cancel can be off by a larger one. A member with unlike atoms of an element gives the sort that its note names. Unless the quantity names an element, that atom can be of another element from one member to the next, as the one that binds comes first. Outside metals each face has its own zero, its vacuum level, so a change of binding energy between faces includes that of their potentials, and spectra wouldn't show it as it stands. Members can differ in their site and coverage, and their own records have the known errors."], "members": [{"member": "bare Co(0001)", "note": "2p3/2 of surface Co bonded to 9 Co, and to O of the species; its own record has a doubt", "r²SCAN": -0.08, "RPBE": -0.11, "PBEsol": -0.11}, {"member": "bare Cu(111)", "note": "2p3/2 of surface Cu bonded to 9 Cu, and to O of the species", "r²SCAN": -0.35, "RPBE": -0.35, "PBEsol": -0.35}, {"member": "bare Rh(111)", "note": "3d5/2 of surface Rh bonded to 9 Rh, and to O of the species", "r²SCAN": -0.15, "RPBE": -0.19, "PBEsol": -0.17}, {"member": "bare W(110)", "note": "4f7/2 of surface W bonded to 10 W, and to O of the species; its sort is unchecked against measurements", "r²SCAN": 0.01, "RPBE": 0.0, "PBEsol": 0.01}, {"member": "bare Ir(111)", "note": "4f7/2 of surface Ir bonded to 9 Ir, and to O of the species", "r²SCAN": -0.15, "RPBE": -0.16, "PBEsol": -0.14}], "agreement": {"margin": 0.1, "all methods": {"on_each_member's_sign": {"agree": 3, "disagree": 0, "too_close_to_tell": 2}, "on_each_pair's_order": {"agree": 6, "disagree": 0, "too_close_to_tell": 4}}, "RPBE against r²SCAN": {"on_each_member's_sign": {"agree": 3, "disagree": 0, "too_close_to_tell": 2}, "on_each_pair's_order": {"agree": 6, "disagree": 0, "too_close_to_tell": 4}, "mean_difference": -0.018, "mean_absolute_difference_as_percent_of_the_mean_size": 12.2, "mean_absolute_difference_in_changes_between_members_as_percent_of_their_mean_size": 12.7}, "PBEsol against r²SCAN": {"on_each_member's_sign": {"agree": 3, "disagree": 0, "too_close_to_tell": 2}, "on_each_pair's_order": {"agree": 6, "disagree": 0, "too_close_to_tell": 4}, "mean_difference": -0.008, "mean_absolute_difference_as_percent_of_the_mean_size": 8.1, "mean_absolute_difference_in_changes_between_members_as_percent_of_their_mean_size": 12.7}}}]}